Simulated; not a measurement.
{"formula": "Mn2As2O7", "space_group": "C2/m", "property": "surface energy and band edges", "of": {"face": "(0 1 0)", "termination": "Mn, with 2 O at 0.30 Å beneath it as cut"}, "method": {"name": "r²SCAN+U (U = 1.7 eV on Mn) on a slab, with HSE06 for the band edges that are marked so", "program": "dft", "known_error": "Magnets with a gap are untested, and on ten faces of other crystals ionisation energies were on average 0.8 eV too low in r²SCAN and 0.4 eV off in HSE06, and up to 1.7 and 1.1 too low. No slab in those tests had a U."}, "notes": ["The slab was started in the crystal's magnetic order, and no other was tried at the face.", "The band edges are the crystal's own, and leave out the face's states in the gap.", "The moments are sizes, for each element's outermost atoms, however deep those lie. Each is within a sphere whose radius is about 0.4 of its atom's shortest bond, so a change in that bond at the face changes the value by that alone.", "The cut breaks 12.5 Mn–O (2.13 Å) bonds per nm², for the two new faces together.", "With a U, the d or f electrons at a face may have several states, and no other was sought.", "The slab is bare and stoichiometric. A learned potential (PET-OMat) chose its cut and starting positions, from which r²SCAN+U relaxed it, with its middle held. A reconstruction may have been missed.", "The remaining notes are on the crystal's structure and ground state.", "In our tests on oxides of divalent Mn or Ni, the gap in r²SCAN with a U was mostly too narrow, by up to 1.8 eV.", "r²SCAN+U can choose the wrong magnetic order, or give one to a crystal that really has none."], "caution": "The crystal's structure or ground state is in some doubt; see the notes after the results.", "values": {"surface_energy_J_per_m2": 0.75, "ionisation_energy_eV": 6.22, "electron_affinity_eV": 3.81, "ionisation_energy_hse06_eV": 6.88, "electron_affinity_hse06_eV": 3.41, "gap_at_face_eV": 2.19, "filled_surface_states_above_valence_top_eV": 0.22, "tensile_surface_stress_averaged_over_directions_N_per_m": 0.9, "outer_atoms_move_out_from_slab_middle_A": {"Mn": -0.29}, "moment_within_spheres_of_topmost_atoms_μB": {"Mn": 4.09}, "their_moment_within_spheres_in_the_crystal_μB": {"Mn": 4.24}}, "structure": {"cell": {"a": 6.78, "b": 8.774, "c": 4.822, "beta": 102.72}, "sites": [["Mn", "4g", 0, 0.3069, 0], ["As", "4i", 0.2308, 0, 0.4055], ["O", "2c", 0, 0, 0.5], ["O", "4i", 0.3949, 0, 0.7213], ["O", "8j", 0.2346, 0.1592, 0.2149]], "relaxed_in": "r²SCAN+U (U = 1.7 eV on Mn)", "starting_structure": "a measured one from the Crystallography Open Database", "slab": {"atoms": 110, "thickness_A": 21.9, "surface_cell": {"a": 6.78, "b": 9.64, "gamma": 77.3}}}, "ground_state": {"method": "r²SCAN+U", "program": "dft", "energy_above_hull_meV_per_atom": 0, "magnetic_order": "antiferromagnetic"}, "notes_on_the_results": {"notes": ["The remaining notes are on the crystal's structure and ground state.", "In rougher runs, whose k-points may differ, another magnetic order lies only 1.4 meV per Mn above the one that is given, and has a gap in r²SCAN+U that is about 0.3 eV narrower."]}, "run_times": {"this_property": ["The learned potential PET-OMat, first guess at the structure, which DFT may not use (22 atoms): 16 s on 4 vCPUs (AMD EPYC).", "The learned potential PET-OMat, screening and relaxations of candidate slabs, 4 runs: from 2.2 min (at most 96 atoms, 1 face) to 10 min (at most 96 atoms, 10 faces) on 16 vCPUs (AMD EPYC), summing to 24 min.", "r²SCAN+U relaxation in a fixed cell, 6 runs (6 k-points, spin-polarised, cell with vacuum): from 42 s (44 atoms, 5 steps) to 6.4 min (132 atoms, 11 steps) on 16 vCPUs (AMD EPYC), summing to 13 min.", "r²SCAN+U single point, 12 runs (spin-polarised): from 11 s (22 atoms, 54 k-points) to 3.0 min (132 atoms, 9 k-points, cell with vacuum) on 16 vCPUs (AMD EPYC), summing to 9.6 min.", "r²SCAN+U single point with band energies, 3 runs (spin-polarised, cell with vacuum): from 2.1 min (110 atoms, 9 k-points, bands at 17 k-points) to 5.4 min (132 atoms, 9 k-points, bands at 16 k-points) on 16 vCPUs (AMD EPYC), summing to 9.7 min.", "r²SCAN+U single point with band energies (22 atoms, 30 k-points, bands at 1 k-point, spin-polarised): 23 s on 4 vCPUs (AMD EPYC).", "HSE06 single point (22 atoms, 30 k-points, spin-polarised): 35 s on 16 vCPUs (AMD EPYC).", "HSE06 single point, 3 runs (spin-polarised, cell with vacuum): from 2.4 min (44 atoms, 6 k-points) to 5.2 min (88 atoms, 4 k-points) on 16 vCPUs (AMD EPYC), summing to 10 min.", "Together these used 18 vCPU-hours.", "These runs were for 3 cuts of its faces together."]}}